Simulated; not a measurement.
{"formula": "C17H17NO4Zn", "space_group": "C2", "property": "band gap", "method": {"name": "HSE06, without phonons or spin–orbit coupling, but for the values that name the coupling", "program": "dft", "known_error": "In our tests on crystals other than halides to which it gave 4 to 6 eV, HSE06 missed 14 measured band gaps by 0.4 eV on average, nearly always too narrow, and 28 edges of absorption by as much, either way."}, "notes": ["Coordinates of k are in the reciprocal axes of the conventional cell."], "values": {"band_gap_eV": 5.15, "gap_type": "direct", "valence_top_at": "Γ", "conduction_bottom_at": "Γ", "least_direct_gap_eV": 5.15, "band_gap_with_spin_orbit_eV": 5.14}, "structure": {"cell": {"a": 32.761, "b": 6.404, "c": 7.316, "beta": 90.54}, "sites": [["N", "4c", 0.1713, -0.0063, 0.1531], ["H", "4c", -0.0089, 0.7253, 0.2815], ["H", "4c", 0.0201, 0.0431, 0.1388], ["H", "4c", 0.0181, 0.3895, 0.7997], ["H", "4c", 0.0361, 0.064, 0.634], ["H", "4c", 0.038, 0.46, 0.4181], ["H", "4c", 0.072, 0.5922, 0.9595], ["H", "4c", 0.0937, 0.0997, 0.1354], ["H", "4c", 0.1065, 0.9314, 0.6452], ["H", "4c", 0.1123, 0.515, 0.4131], ["H", "4c", 0.1435, 0.4611, 0.9633], ["H", "4c", 0.1456, 0.813, 0.9369], ["H", "4c", 0.1568, 0.1338, 0.1605], ["H", "4c", 0.1623, 0.9002, 0.422], ["H", "4c", 0.17, 0.6964, 0.2669], ["H", "4c", 0.1818, 0.0299, 0.695], ["H", "4c", 0.1941, 0.2114, 0.8677], ["H", "4c", 0.2026, 0.5557, 0.514], ["Zn", "4c", 0.2328, 0.0557, 0.2352], ["C", "4c", 0.0239, 0.7485, 0.279], ["C", "4c", 0.0401, 0.927, 0.1997], ["C", "4c", 0.0494, 0.3346, 0.7994], ["C", "4c", 0.0501, 0.6005, 0.3557], ["C", "4c", 0.0593, 0.1509, 0.7083], ["C", "4c", 0.0821, 0.9585, 0.198], ["C", "4c", 0.0796, 0.4479, 0.8897], ["C", "4c", 0.0921, 0.6313, 0.3529], ["C", "4c", 0.0992, 0.0775, 0.7128], ["C", "4c", 0.1085, 0.8112, 0.2742], ["C", "4c", 0.1196, 0.3744, 0.8926], ["C", "4c", 0.1297, 0.187, 0.8067], ["C", "4c", 0.1541, 0.8453, 0.2847], ["C", "4c", 0.1716, 0.0945, 0.8252], ["C", "4c", 0.1718, 0.9145, 0.9654], ["C", "4c", 0.2106, 0.7873, 0.9394], ["C", "4c", 0.2212, 0.4267, 0.4618], ["O", "4c", 0.207, 0.3258, 0.3283], ["O", "4c", 0.2103, 0.6599, 0.8086], ["O", "4c", 0.2409, 0.8207, 0.0415], ["O", "4c", 0.2451, 0.8898, 0.4597]], "relaxed_in": "r²SCAN+rVV10", "starting_structure": "a measured one from the Crystallography Open Database"}, "ground_state": {"method": "r²SCAN+rVV10", "program": "dft", "energy_above_hull_meV_per_atom": 150, "band_gap_eV": 3.91, "magnetic_order": "none"}, "notes_on_the_results": {"notes": ["The conduction bands are as low at the zone-boundary point k = (1, 0, 0), to within 0.01 eV.", "The gap with spin–orbit coupling is HSE06's, less the 0.01 eV that the coupling takes from the gap in r²SCAN on this structure.", "The remaining notes are on the crystal's structure and ground state.", "Its volume ends 6% smaller than in the measured structure from which it began. The calculation leaves out thermal and zero-point expansion."]}, "run_times": {"this_property": ["HSE06 single point with band energies (80 atoms, 9 k-points, bands at 5 k-points): 52 s on 16 vCPUs (AMD EPYC).", "r²SCAN single point, 2 runs (80 atoms): 13 s (20 k-points) and 25 s (60 k-points) on 16 vCPUs (AMD EPYC).", "r²SCAN single point with band energies, 2 runs (80 atoms, 20 k-points): 18 s (bands at 10 k-points) and 29 s (bands at 37 k-points) on 16 vCPUs (AMD EPYC).", "r²SCAN+SOC single point with band energies (80 atoms, 20 k-points, with a search for the band edges over many further k-points): 3.3 min on 16 vCPUs (AMD EPYC).", "Together these used 90 vCPU-minutes.", "Of these, the runs added for a study of the band edges with spin–orbit coupling (methods run: r²SCAN, r²SCAN+SOC) used 76 vCPU-minutes.", "A calculation may also rest on runs that weren't added for it."]}}